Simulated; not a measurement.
{"formula": "Ca2Cu3Al2", "space_group": "C2/m", "property": "relaxed structure and formation energy", "method": {"name": "r²SCAN", "program": "dft", "known_error": "On alloys and other crystals with few anions or none in our tests, it missed measured formation enthalpies by 0.05 eV per atom and volumes by 1.5% on average. Its competing phases and elements may have used any of our builds. Put on one zero, their energies agreed within 0.13 meV per atom in nine of ten, but about one magnetic run in fifty ended in another state."}, "notes": ["A learned potential took the relaxation's first steps, and DFT finished it. No distortion of lower symmetry was looked for, except any that an order of spins or orbitals brings, so the crystal may be unstable against one.", "The hull is built from a list of measured and predicted phases of these elements, in the same method. Most of those were relaxed by a learned potential and then loosely by DFT, which in a few left the potential's cell as it was.", "In our tests the cohesive energies of 22 transition metals missed by 0.4 eV per atom on average, and a compound carries its elements' errors in proportion.", "The states at the Fermi level are averaged over about 0.1 eV.", "A label such as Cu1 counts that element's sites, in the structure's order.", "The formation energy is relative to fcc Ca, fcc Cu and fcc Al.", "Our list of phases has no other structure of this formula, so none was compared."], "values": {"formation_energy_eV_per_atom": -0.213, "energy_above_hull_meV_per_atom": 74, "cohesive_energy_eV_per_atom": 3.5, "band_gap_eV": 0.0, "states_at_fermi_level_per_eV_per_atom": 0.44, "unenhanced_sommerfeld_coefficient_mJ_per_K2_per_mol_of_atoms": 1.04, "density_g_per_cm3": 3.93, "volume_Å3_per_atom": 19.6, "magnetic_order": "none", "dimensions_of_bonding": 3, "is_polar": false, "nearest_neighbours_Å": {"Cu–Al": 2.46, "Ca–Cu": 2.96}, "neighbours": {"Ca": "8 Cu at 2.96 to 3.61 Å, 4 Al (1 at 3.10, 2 at 3.20 and 1 at 3.24 Å) and 3 Ca (1 at 3.37 and 2 at 3.72 Å) [1 more Al at 3.66 Å]", "Cu1": "4 Al at 2.50 Å, 2 Cu at 2.59 Å and 6 Ca (2 at 3.48 and 4 at 3.50 Å) [distorted icosahedron]", "Cu2": "3 Al (2 at 2.46 and 1 at 2.50 Å), 3 Cu (1 at 2.59 and 2 at 2.68 Å) and 5 Ca (1 at 2.96, 2 at 3.13 and 2 at 3.61 Å)", "Al": "5 Cu (2 at 2.46 and 3 at 2.50 Å), 1 Al at 2.86 Å and 4 Ca (1 at 3.10, 2 at 3.20 and 1 at 3.24 Å)"}, "lowest_mixture_of_other_formulas": [{"formula": "Ca3Cu4Al2", "space_group": "C2/m", "share_of_atoms": 0.429, "formation_energy_eV_per_atom": -0.261, "structure_is_from": "Alexandria"}, {"formula": "CaCu2Al", "space_group": "P6_3/mmc", "share_of_atoms": 0.381, "formation_energy_eV_per_atom": -0.279, "structure_is_from": "Alexandria"}, {"formula": "CaCuAl2", "space_group": "Cmcm", "share_of_atoms": 0.191, "formation_energy_eV_per_atom": -0.362, "structure_is_by_analogy": true}], "energy_above_that_mixture_meV_per_atom": 74}, "structure": {"cell": {"a": 11.066, "b": 4.107, "c": 6.89, "beta": 118.8}, "sites": [["Ca", "4i", 0.3582, 0, 0.249], ["Cu", "2a", 0, 0, 0], ["Cu", "4i", 0.161, 0, 0.4242], ["Al", "4i", 0.3753, 0, 0.7929]], "relaxed_in": "r²SCAN", "before_relaxation": {"source": "a calculated one from the Alexandria database", "space_group": "C2/m", "cell": {"a": 11.075, "b": 4.072, "c": 7.024, "beta": 118.55}, "sites": [["Ca", "4i", 0.3616, 0, 0.2467], ["Cu", "2a", 0, 0, 0], ["Cu", "4i", 0.1563, 0, 0.426], ["Al", "4i", 0.371, 0, 0.7929]]}}, "notes_on_the_results": {"notes": ["No lower state came from starting with parallel or opposed spins. The first, coarse run had moments, which died in the relaxation."]}, "run_times": {"relaxation_and_ground_state": ["The learned potential PET-MAD, first guess at the structure, which DFT may not use (7 atoms): 11 s on 4 vCPUs (Intel Xeon).", "r²SCAN single point, 9 runs (7 atoms): from 12 s (240 k-points, light settings) to 30 s (240 k-points, spin-polarised, light settings) on 4 vCPUs (Intel Xeon), summing to 3.2 min.", "r²SCAN single point, 5 runs: from 11 s (7 atoms, 672 k-points) to 45 s (14 atoms, 144 k-points, spin-polarised, light settings) on 16 vCPUs (Intel Xeon), summing to 2.0 min.", "r²SCAN relaxation, 2 runs (7 atoms): 15 s (672 k-points, 4 steps) and 36 s (288 k-points, spin-polarised, 5 steps) on 16 vCPUs (Intel Xeon).", "r²SCAN single point with band energies (7 atoms, 360 k-points, bands at 418 k-points): 10 s on 16 vCPUs (AMD EPYC).", "Together these used 62 vCPU-minutes."]}}